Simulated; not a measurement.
{"formula": "CuZnF5", "space_group": "C2/c", "property": "relaxed structure and formation energy", "method": {"name": "r²SCAN", "program": "dft", "known_error": "On oxides and halides in our tests, it missed measured formation enthalpies by 0.07 eV per atom and volumes by 1% on average. Its competing phases and elements may have used any of our builds. Put on one zero, their energies agreed within 0.13 meV per atom in nine of ten, but about one magnetic run in fifty ended in another state."}, "notes": ["The hull is built from a list of measured and predicted phases of these elements, in the same method. Most of those were relaxed by a learned potential and then loosely by DFT, which in a few left the potential's cell as it was.", "In our tests the cohesive energies of 22 transition metals missed by 0.4 eV per atom on average, and a compound carries its elements' errors in proportion.", "A label such as F1 counts that element's sites, in the structure's order.", "The formation energy is relative to fcc Cu, hcp Zn and F₂ molecules.", "Its gap is called direct or indirect in the zone of the magnetic cell, which is twice as large as the crystal's primitive cell and folds its bands.", "r²SCAN can choose the wrong magnetic order, or give one to a crystal that really has none."], "caution": "Some of these results are doubtful; see the notes after them.", "values": {"formation_energy_eV_per_atom": -2.019, "energy_above_hull_meV_per_atom": 41, "cohesive_energy_eV_per_atom": 3.41, "band_gap_eV": 1.02, "gap_is_direct": true, "least_direct_gap_eV": 1.02, "density_g_per_cm3": 4.52, "volume_Å3_per_atom": 11.74, "magnetic_order": "antiferromagnetic", "kind_of_order_is_decided_in_this_method": true, "net_moment_μB_per_formula_unit": 0.0, "dimensions_of_bonding": 3, "is_polar": false, "nearest_neighbours_Å": {"Cu–F": 1.87, "Zn–F": 1.9}, "neighbours": {"Cu": "6 F (2 at 1.87, 2 at 1.88 and 2 at 1.89 Å) [CuF₆ octahedron, angles 83 to 97°]", "Zn": "7 F (4 at 1.90 to 2.03 and 3 at 2.30 to 2.38 Å) [distorted ZnF₇ pentagonal bipyramid]", "F1": "2 Cu at 1.89 Å (145° apart) and 1 Zn at 2.30 Å", "F2": "1 Cu at 1.87 Å and 1 Zn at 1.90 Å (Cu–F–Zn 167°)", "F3": "1 Cu at 1.88 Å and 2 Zn at 2.03 and 2.38 Å"}, "shortest_distances_of_other_pairs_Å": {"Cu–Zn": 3.39, "Cu–Cu": 3.61, "Zn–Zn": 3.63}, "lowest_mixture_of_other_formulas": [{"formula": "CuF3", "space_group": "R-3c", "share_of_atoms": 0.571, "formation_energy_eV_per_atom": -1.662, "structure_is_from": "our own calculations"}, {"formula": "ZnF2", "space_group": "P4_2/mnm", "share_of_atoms": 0.429, "formation_energy_eV_per_atom": -2.591, "structure_is_from": "the Materials Project"}], "energy_above_that_mixture_meV_per_atom": 41}, "structure": {"cell": {"a": 8.291, "b": 6.092, "c": 8.312, "beta": 128.44}, "sites": [["Cu", "4c", 0.25, 0.25, 0], ["Zn", "4e", 0, 0.2206, 0.25], ["F", "4e", 0, 0.8438, 0.25], ["F", "8f", 0.1381, 0.2036, 0.1349], ["F", "8f", 0.3086, 0.0519, 0.5327]], "relaxed_in": "r²SCAN", "before_relaxation": {"source": "a calculated one from the Alexandria database", "space_group": "C2/c", "cell": {"a": 7.965, "b": 6.71, "c": 8.018, "beta": 118.58}, "sites": [["Cu", "4c", 0.25, 0.25, 0], ["Zn", "4e", 0, 0.103, 0.25], ["F", "4e", 0, 0.7795, 0.25], ["F", "8f", 0.1157, 0.2764, 0.1376], ["F", "8f", 0.2236, 0.0285, 0.4976]]}}, "notes_on_the_results": {"notes": ["DFT reaches this structure both by itself and after a learned potential has taken the relaxation's first steps. No distortion of lower symmetry was looked for, except any that an order of spins or orbitals brings, so the crystal may be unstable against one.", "The crystal's relaxation moved far from the starting structure.", "Through its 6 F, Cu shares edges with 2 Zn, and corners with 2 Cu (Cu–F–Cu 145°) and 4 Zn. Through its 7 F, Zn shares edges with 2 Cu and 2 Zn, and corners with 4 Cu.", "Another structure of this formula, one from the Materials Project in space group P2_1/c, lies 1 meV per atom above the crystal, which counts as a tie, and its volume is about 2% smaller.", "In its magnetic order, a distortion strains the crystal by up to 1.2% and shifts atoms by up to 0.09 Å, which is averaged out in the structure that is given.", "Without a U, the gap in r²SCAN of a compound with moments on an open d shell can be several times too narrow."]}, "run_times": {"relaxation_and_ground_state": ["The learned potential PET-MAD, first guess at the structure, which DFT may not use (14 atoms): 12 s on 4 vCPUs (Intel Xeon).", "r²SCAN single point, 8 runs (14 atoms): from 9 s (75 k-points, light settings) to 17 s (96 k-points, spin-polarised, light settings) on 4 vCPUs (AMD EPYC), summing to 1.7 min.", "r²SCAN single point, 19 runs (spin-polarised): from 6 s (28 atoms, 36 k-points, light settings) to 26 s (28 atoms, 120 k-points) on 16 vCPUs (AMD EPYC), summing to 3.4 min.", "r²SCAN relaxation, 5 runs (spin-polarised): from 7 s (14 atoms, 60 k-points, 2 steps) to 40 s (28 atoms, 64 k-points, 9 steps) on 16 vCPUs (AMD EPYC), summing to 2.1 min.", "r²SCAN single point with band energies, 2 runs (28 atoms, 120 k-points, spin-polarised): 22 s (bands at 15 k-points) and 54 s (bands at 115 k-points) on 16 vCPUs (AMD EPYC).", "Together these used 1.9 vCPU-hours."]}}